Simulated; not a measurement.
{"formula": "Sc2Rh3In", "space_group": "P-3m1", "property": "relaxed structure and formation energy", "method": {"name": "r²SCAN", "program": "dft", "known_error": "On alloys and other crystals with few anions or none in our tests, it missed measured formation enthalpies by 0.05 eV per atom and volumes by 1.5% on average. Its competing phases and elements may have used any of our builds. Put on one zero, their energies agreed within 0.13 meV per atom in nine of ten, but about one magnetic run in fifty ended in another state."}, "notes": ["A learned potential took the relaxation's first steps, and DFT finished it. No distortion of lower symmetry was looked for, except any that an order of spins or orbitals brings, so the crystal may be unstable against one.", "The hull is built from a list of measured and predicted phases of these elements, in the same method. Most of those were relaxed by a learned potential and then loosely by DFT, which in a few left the potential's cell as it was.", "In our tests the cohesive energies of 22 transition metals missed by 0.4 eV per atom on average, and a compound carries its elements' errors in proportion.", "The states at the Fermi level are averaged over about 0.1 eV.", "A label such as Sc1 counts that element's sites, in the structure's order.", "The formation energy is relative to hcp Sc (ferromagnetic in r²SCAN, unlike the real metal; the moments lower that metal by about 40 meV per Sc atom), fcc Rh and tetragonal In.", "Our list of phases has no other structure of this formula, so none was compared."], "structure": {"cell": {"a": 4.53, "c": 11.069}, "sites": [["Sc", "1a", 0, 0, 0], ["Sc", "1b", 0, 0, 0.5], ["Sc", "2d", "1/3", "2/3", 0.1722], ["Rh", "2c", 0, 0, 0.2467], ["Rh", "2d", "1/3", "2/3", 0.4183], ["Rh", "2d", "1/3", "2/3", 0.9196], ["In", "2d", "1/3", "2/3", 0.6673]], "relaxed_in": "r²SCAN", "before_relaxation": {"source": "a calculated one from the Alexandria database", "space_group": "P-3m1", "cell": {"a": 4.557, "c": 11.173}, "sites": [["Sc", "1a", 0, 0, 0], ["Sc", "1b", 0, 0, 0.5], ["Sc", "2d", "1/3", "2/3", 0.1717], ["Rh", "2c", 0, 0, 0.2463], ["Rh", "2d", "1/3", "2/3", 0.4183], ["Rh", "2d", "1/3", "2/3", 0.92], ["In", "2d", "1/3", "2/3", 0.6675]]}}, "values": {"formation_energy_eV_per_atom": -0.972, "energy_above_hull_meV_per_atom": 8, "cohesive_energy_eV_per_atom": 5.43, "band_gap_eV": 0.0, "states_at_fermi_level_per_eV_per_atom": 0.19, "unenhanced_sommerfeld_coefficient_mJ_per_K2_per_mol_of_atoms": 0.44, "density_g_per_cm3": 8.67, "volume_Å3_per_atom": 16.39, "magnetic_order": "none", "dimensions_of_bonding": 3, "is_polar": false, "nearest_neighbours_Å": {"Sc–Rh": 2.72, "Rh–In": 2.76}, "neighbours": {"Sc1": "8 Rh (2 at 2.73 and 6 at 2.76 Å) and 6 Sc at 3.24 Å", "Sc2": "8 Rh (6 at 2.77 and 2 at 2.80 Å) and 6 In at 3.20 Å", "Sc3": "8 Rh at 2.72 to 2.81 Å, 3 In at 3.16 Å and 3 Sc at 3.24 Å", "Rh1": "5 Sc (1 at 2.73, 3 at 2.74 and 1 at 2.80 Å), 3 In at 2.78 Å and 6 Rh (3 at 3.20 and 3 at 3.23 Å)", "Rh2": "4 Sc (1 at 2.72 and 3 at 2.77 Å), 4 In (1 at 2.76 and 3 at 2.78 Å) and 6 Rh (3 at 3.18 and 3 at 3.23 Å)", "Rh3": "7 Sc (3 at 2.76, 1 at 2.80 and 3 at 2.81 Å), 1 In at 2.79 Å and 6 Rh (3 at 3.16 and 3 at 3.20 Å)", "In": "8 Rh (1 at 2.76, 6 at 2.78 and 1 at 2.79 Å) and 6 Sc (3 at 3.16 and 3 at 3.20 Å)"}, "lowest_mixture_of_other_formulas": [{"formula": "Sc3Rh4In", "space_group": "Im-3m", "share_of_atoms": 0.667, "formation_energy_eV_per_atom": -1.007, "structure_is_from": "our own calculations"}, {"formula": "ScRh2In", "space_group": "Fm-3m", "share_of_atoms": 0.333, "formation_energy_eV_per_atom": -0.926, "structure_is_from": "the Materials Project"}], "energy_above_that_mixture_meV_per_atom": 8}, "notes_on_the_results": {"notes": ["The relaxed crystal is itself among the listed phases, one from Alexandria.", "No lower state came from starting with parallel spins.", "It has no gap, as the valence and conduction bands overlap, by at least 0.30 eV."]}, "run_times": {"relaxation_and_ground_state": ["The learned potential PET-MAD, first guess at the structure, which DFT may not use (12 atoms): 11 s on 4 vCPUs (Intel Xeon).", "r²SCAN single point, 5 runs (12 atoms): from 9 s (50 k-points, spin-polarised) to 26 s (243 k-points, spin-polarised, light settings) on 4 vCPUs, summing to 84 s.", "r²SCAN relaxation (12 atoms, 243 k-points, 5 steps): 28 s on 4 vCPUs (Intel Xeon 6975P-C).", "r²SCAN single point with band energies, 3 runs (12 atoms, 243 k-points): from 10 s (bands at 29 k-points) to 22 s (bands at 57 k-points) on 4 vCPUs, summing to 47 s.", "r²SCAN single point with band energies (12 atoms, 243 k-points, bands at 451 k-points): 19 s on 16 vCPUs (AMD EPYC).", "Together these used 16 vCPU-minutes."]}}